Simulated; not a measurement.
{"formula": "TlHoCoCl6", "space_group": "P312", "property": "band gap", "method": {"name": "HSE06, without phonons or spin–orbit coupling, but for the values that name the coupling", "program": "our DFT code", "known_error": "In our tests on 44 magnetic insulators of 3d metals, HSE06 missed the measured gap, mostly an edge of absorption, by 0.7 eV on average, and was usually too wide."}, "notes": ["Whether the gap is direct is judged in the zone of the magnetic cell, which is twice as large as the crystal's primitive cell and folds its bands.", "Real 4f levels can lie within the gap, and absorb light below it.", "Excitations within a partly filled d shell can absorb light far below this gap.", "That is with the moments along c, and is only an estimate, since a magnet's band edges may be other states in the two methods.", "The remaining notes are on the crystal's structure and ground state.", "Ho is calculated as trivalent, with its 4f electrons held in the core, so their moment and levels are left out. Its PAW file is pslibrary's, regenerated with an added f projector that was set by agreement with VASP.", "VASP's runs for spin–orbit coupling didn't start from the ground state's filling of the orbitals, and with a U they may have ended in others.", "The ground state's values with spin–orbit coupling are our DFT code's without it, plus the changes that VASP finds in r²SCAN+U, since our DFT code can't add it with our PAW files that hold 4f electrons in the core.", "r²SCAN+U+rVV10 can choose the wrong magnetic order, or give one to a crystal that really has none."], "caution": "The crystal's structure or ground state is in some doubt; see the notes after the results.", "structure": {"cell": {"a": 6.59, "c": 6.901}, "sites": [["Tl", "1a", 0, 0, 0], ["Ho", "1d", "1/3", "2/3", 0.5], ["Co", "1f", "2/3", "1/3", 0.5], ["Cl", "6l", 0.3756, 0.018, 0.2918]], "relaxed_in": "r²SCAN+U+rVV10 (U = 2.3 eV on Co)", "starting_structure": "a calculated one from the Alexandria database"}, "values": {"band_gap_eV": 3.84, "gap_type": "direct", "least_direct_gap_eV": 3.84, "band_gap_with_spin_orbit_eV": 3.86, "sizes_of_the_largest_moments_within_atomic_spheres_μB": {"Co": 2.7}}, "ground_state": {"method": "r²SCAN+U+rVV10", "program": "our DFT code", "energy_above_hull_meV_per_atom": 45, "band_gap_eV": 2.92, "band_gap_with_spin_orbit_eV": 2.94, "magnetic_order_without_4f_moments": "antiferromagnetic", "kind_of_order_is_decided_in_this_method": false}, "notes_on_the_results": {"notes": ["The gap with spin–orbit coupling is HSE06's, plus the 0.02 eV that the coupling adds to the gap in VASP's r²SCAN+U on this structure.", "The remaining notes are on the crystal's structure and ground state.", "The magnetic order is undecided, since the lowest states are too close to rank with confidence.", "The gap depends on the order: in r²SCAN+U+rVV10 and on the same k-points, another state, with a net moment of 3.0 μB per formula unit, has a gap that is 0.11 eV narrower."]}, "run_times": {"this_property": ["Our DFT code, HSE06 single point with band energies (18 atoms, 18 k-points, bands at 6 k-points, spin-polarised): 10 min on 16 vCPUs (Intel Xeon)."]}}